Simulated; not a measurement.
{"formula": "ScRh2In", "space_group": "Fm-3m", "property": "Bader charges", "method": {"name": "r²SCAN, with Bader's analysis of the density", "program": "our DFT code", "known_error": "In our tests on over 100 crystals, our DFT code's and VASP's mean charges of an element differed by 0.01 e in the median, and by about 0.3 e at most, in perchlorates, where our DFT code's match a calculation with all the electrons."}, "notes": ["A Bader charge is not an oxidation state: in a salt it's usually smaller, and in an alloy it also counts how the atoms share the space.", "Our own script averages the atoms' charges, and gives any maximum of the density on a bond between two like atoms of a non-metal or metalloid to those atoms.", "Electrons between the atoms, as in an electride, count as an atom's unless the density has a maximum there."], "values": {"mean_charges_e": {"Sc": 1.6, "Rh": -1.01, "In": 0.43}, "mean_basin_volumes_Å3": {"Sc": 9.8, "Rh": 19.8, "In": 15.9}}, "structure": {"cell": {"a": 6.392}, "sites": [["Sc", "4a", 0, 0, 0], ["Rh", "8c", 0.25, 0.25, 0.25], ["In", "4b", 0.5, 0.5, 0.5]], "relaxed_in": "r²SCAN", "starting_structure": "a calculated one from the Open Quantum Materials Database"}, "ground_state": {"method": "r²SCAN", "program": "our DFT code", "energy_above_hull_meV_per_atom": 0, "magnetic_order": "none"}, "run_times": {"this_property": ["Our DFT code, r²SCAN single point with Bader charges (4 atoms, 15×15×15 k-mesh): 7 s on 4 vCPUs (AMD EPYC)."]}}